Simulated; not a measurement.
{"title": "A matched pair for the selective deposition of Mo: MoCl₅, with ethanedithiol as the inhibitor, on W(110) and on Si₃N₄", "precursor": "MoCl₅ [molybdenum pentachloride]", "inhibitor": "ethanedithiol [1,2-ethanedithiol]", "series": ["Selective deposition: MoCl₅ [molybdenum pentachloride], after each inhibitor, on two surfaces. The first is bare W(110), and the second is amorphous Si₃N₄ with 4.3 NH₂ and 4.3 NH per nm²"], "method": "Plane-wave PAW DFT, on periodic slabs. Learned potentials quenched any glass and proposed the poses and paths, and r²SCAN+rVV10 refined the lowest, so it gives the structures, bond lengths and charges. The other functionals' energies are single points on those structures, with hybrids only where the slab has a gap. A lower pose or path may exist, and only a few sorts of first reaction were searched. On a layer those were up to three sorts at what is left of the surface, and one attack on the inhibitor.", "known_errors": "Such calculations failed our test of whether they predict a measured selectivity. A kinetic rule, which we fixed beforehand, turned their energies into a call of growth on one surface, on the other, or with no selectivity. It was right for 22 of 50 published cases (44%), where always saying “no selectivity” is right for 25. Of the 25 selective cases it got 6 and had 3 backwards, and it called 9 of the other 25 selective. Where all the functionals agreed it was right for 19 of 38. On 24 further cases it got 11, as does that same guess. This tests the slabs, the energies and that rule together, and says nothing of any one energy's accuracy. The simpler comparisons of rates that are given here weren't tested themselves, and neither they nor the methods' agreement should be read as a forecast of whether or where a film grows. Each surface is one small, ideal patch, which is taken to stay as it is. A rate is that of the most reactive site that was found, however scarce, so a face with few such sites can seem as reactive as one with many. Steps, grain boundaries, dirt, later reactions, the precursor's decomposition in the gas and the growth of nuclei are left out, so a ratio of first steps' rates isn't a film's selectivity. This method's transition states missed our check against measurements: r²SCAN+rVV10 put 18 of 19, mostly of small molecules on silicon and metals, lower against the gas than experiments do, and was off by 0.38 eV on average (76% of their mean size, or 3.7 decades in a rate at 250 °C), and rev-vdW-DF2 by 0.30 eV (59%). A second check judged r²SCAN+rVV10's mean errors by pass marks that we fixed beforehand. Its measurements are mostly of small molecules, and its desorptions mostly of weakly bound ones, near 200 K. The 55 free-energy barriers to desorption from metals were 22% off, mostly too high, which passes, but is no better than guessing one value for all (rev-vdW-DF2 was 30% off, mostly too low, and misses). Without Au and Ag r²SCAN+rVV10's error is 32%, which would miss. The 31 on bare oxides and graphite were 18% off, which passes (rev-vdW-DF2 was 29% off, and misses). The 20 prefactors of desorption were 1.5 decades off, mostly too high, which only just passes, but is no better than guessing one value for all. The 16 free-energy barriers to a first reaction on metals were 26% off, mostly too low, which misses (rev-vdW-DF2 was 26% off, mostly too low, and misses). The 14 free-energy barriers to a layer's decomposition on metals were 51% off, mostly too high, which misses, and is no better than guessing one value for all (rev-vdW-DF2 was 50% off, and misses). The worst was four times too high, in a perfect layer that left its fragments no free site, and 3 more layers gave no value. The 10 chances that a precursor reacts at a collision were 4.2 decades off, too high in 8, which misses, and is no better than guessing one value for all (rev-vdW-DF2 was 4.0 decades off, too high in 8, and misses). About half of those references are our estimates from the dose that saturates a face, whereas the calculation is for its best site. The 12 chances that H₂ or CH₄ reacts at a collision with a metal were 1.6 decades off, too high in 12, which passes (rev-vdW-DF2 was 1.0 decades off, too high in 10, and passes). The 43 full layers' densities were 27% off, which misses. On metals the outcome was right for 42 of 43 molecules that react on heating, and 18 of 27 that leave whole, which misses. Another 5 of its slowest cases hadn't ended. No rate was checked for a precursor of Mo, Ru or Hf, on a native oxide, or for any precursor on a layer. The Si₃N₄ slab isn't in its lowest form. The values here count from the slab as it was prepared, unless they say otherwise.", "definitions": "Energies are electronic ones, in eV, with no zero-point term. A binding energy, a top and a reaction energy count from the surface and the molecule apart, and are negative where they lie lower. A reaction's top is its highest saddle, or what stands in for one, and its products may lie higher still. Its barrier is that top above the whole molecule's bound state, as it's given. No barrier was searched between that state and the gas or a path's start, so the desorption barrier is taken as the binding's size. A reaction's values are those of the site where its path was followed, and its product may lie lower at another. A table of the fastest reaction's rates takes each method's own fastest at each temperature. But on a layer each reaction's way in from the gas was followed too, and gives the top where it's the harder step. A layer's loss counts from the intact layer, with any co-reactant apart. It's that of one of the better-held molecules, so a weaker one may go sooner, and the last ones later. A method that has no value for it is given r²SCAN+rVV10's in the fates. Those and the uptakes are a freshly dosed layer's, before any co-reactant. A star marks what is bound to the surface, and ·H a molecule or ligand that has taken up a hydrogen.", "rates": {"about": "Rates are by transition-state theory, from each named method's energies on r²SCAN+rVV10's structures, with a value for each temperature. The spread is the range of the methods' logarithms. rev-vdW-DF2 and optB88-vdW are close kin, so their agreement shows little. Gases are ideal, with their translation, rigid rotation, symmetry number and spin. Calculated vibrations are r²SCAN+rVV10's harmonic ones, of the whole molecule and of the surface's light atoms that it engages. A small imaginary one counts as real, and any under 50 cm⁻¹ is raised to that. Vibrations from the clean face are r²SCAN+rVV10's harmonic ones for the same sort of state without the inhibitor, so they leave out any entropy that crowding takes. Estimated vibrations come from a rule of ours, which turns a gas's rigid motions into soft vibrations and is fitted to calculated ones, so their prefactors are only typical ones. On 919 calculated states, most of them outside that fit, it misses the free energy's thermal part by 12% on average (about 13-fold in a rate at 280 °C), and by far more with bulky ligands, so it's shifted to match a like calculated state where there is one. Every site is taken to cover 0.2 nm², to match the calculated one, to ignore its neighbours and to trap each molecule that strikes it while it's empty. Desorption follows from that by detailed balance. “At once” marks a constant over kT/h, about 10¹³ s⁻¹, where this theory fails and no spread is given. A reaction's rate is how fast an unreacted site is converted for good, if that were its only reaction. A product can fall back until its by-product leaves, or until a further step uses it up, which is assumed to take a second. Only the time that a site spends unreacted is counted, so a rate can exceed that step's. A reaction with no barrier, whose product lies below the bound molecule, is taken straight from the gas, with no wait as that molecule, so its rate is an upper limit. A layer's group that leaves as a molecule counts as lost only once it's in the gas. An H atom that splits off an arriving molecule on a metal is assumed not to return. The rate includes the wait for a molecule, so it can't exceed the collisions, and methods that all reach that limit may still differ on the barrier. Tunnelling, other conformers and a weakly bound molecule's free gliding are left out, so the spread isn't the whole error. These are single steps on an ideal face, and not rates of growth.", "celsius": [250, 400, 550], "pressures_Pa": {"inhibitor": 100}}, "surfaces": {"W(110)": {"is": "bare W(110)", "work_function_eV": {"r²SCAN+rVV10": 4.99}}, "Si₃N₄": {"is": "amorphous Si₃N₄ with 4.3 NH₂ and 4.3 NH per nm²", "note": "This is one patch of 1.2 nm² of one glass, whose sites differ from each other and from other patches'. Its top has tetrahedra that share an edge, which may be unusually reactive.", "slab's_band_edges_from_the_vacuum_eV": {"r²SCAN+rVV10": {"highest_filled": -4.53, "lowest_empty": -0.76}, "HSE06-D3(BJ)": {"highest_filled": -5.15, "lowest_empty": -0.75}}}}, "precursor_on_the_clean_surfaces": {"W(110)": {"cell": "1.13 nm², 64 atoms before the gas, 3×3 k-points and 510 eV", "doubts": ["Some of these results are doubtful; see the notes after them."], "whole_molecule": {"held_by": "4 bonds between its Mo and the face's W and 6 bonds between its Cl and the face's W", "shortest_distances_Å": {"its Mo to the face's W": 2.74, "its Cl to the face's W": 2.42}, "its_most_stretched_bond": "Mo–Cl, by 18%", "bader_charge_of_the_bound_molecule_e": -1.73, "binding_energy_eV": {"r²SCAN+rVV10": -6.79, "rev-vdW-DF2": -6.19, "optB88-vdW": -6.05, "spread": "0.74 eV (11%)"}, "vibrations": "calculated", "desorption": {"log10_prefactor_per_second_at_400_C": 18.0, "log10_rate_constant_per_second": {"r²SCAN+rVV10": [-46.1, -31.8, -22.7], "rev-vdW-DF2": [-40.3, -27.3, -19.1], "optB88-vdW": [-39.0, -26.3, -18.2], "spread": [7.1, 5.5, 4.5]}}}, "fastest_reaction_by_r²SCAN+rVV10_at_400_C": {"equation": "MoCl₅ → MoCl₄* + Cl*", "doubts": ["Some of these results are doubtful; see the notes after them."], "sort": "scission of its Mo–Cl bond", "lengths_at_its_top_Å": {"Mo–Cl, parting": 2.69}, "bader_charge_of_the_gas's_atoms_at_its_end_e": -1.92, "vibrations": "calculated", "log10_prefactor_per_second_at_400_C": 12.5, "notes_on_the_results": {"doubts": ["By r²SCAN+rVV10 at 400 °C its product mostly falls back, so its rate rests on the assumed further step, and would be higher if that is quicker, as when its parts move apart on the metal or one of them desorbs."]}}, "notes_on_the_results": {"doubts": ["The search for poses also met a reacted state (MoCl₅ → MoCl₃* + Cl* + Cl*) at about -7.4 eV in r²SCAN+rVV10, below the bound molecule and every product on the surface that is given. No path to it is given, so the molecule may be held more firmly than these values and rates suggest."]}}, "Si₃N₄": {"cell": "1.16 nm², 105 atoms before the gas, 1×1 k-points and 510 eV", "doubts": ["Some of these results are doubtful; see the notes after them."], "whole_molecule": {"held_by": "1 bond between its Mo and the face's N and 2 hydrogen bonds between its Cl and the face's H", "shortest_distances_Å": {"its Mo to the face's N": 1.88, "its Cl to the face's H": 2.08}, "its_most_stretched_bond": "Mo–Cl, by 10%", "bader_charge_of_the_bound_molecule_e": -0.68, "binding_energy_eV": {"r²SCAN+rVV10": -2.49, "rev-vdW-DF2": -2.27, "optB88-vdW": -2.47, "HSE06-D3(BJ)": -2.83, "spread": "0.56 eV (22%)"}, "vibrations": "calculated", "desorption": {"log10_prefactor_per_second_at_400_C": 18.3, "log10_rate_constant_per_second": {"r²SCAN+rVV10": [-4.3, 0.8, 3.9], "rev-vdW-DF2": [-2.2, 2.4, 5.2], "optB88-vdW": [-4.1, 0.9, 4.1], "HSE06-D3(BJ)": [-7.5, -1.8]}}}, "fastest_reaction_by_r²SCAN+rVV10_at_400_C": {"equation": "N–H* + MoCl₅ → N–MoCl₄* + HCl", "sort": "exchange of its Cl with the face's N–H", "lengths_at_its_top_Å": {"N–H, parting": 3.25, "Mo–Cl, parting": 3.53, "Mo–N, forming": 1.92}, "vibrations": "calculated", "log10_prefactor_per_second_at_400_C": 12.4, "notes_on_the_results": {"doubts": ["At its path's end the HCl has given its proton to another atom, so its desorption energy includes its forming again."]}}, "other_reactions": [{"equation": "MoCl₅ → MoCl₅*, with new covalent bonds", "notes_on_the_results": {"doubts": ["At 400 °C its product mostly falls back."]}}], "notes_on_the_results": {"doubts": ["One of the face's protons moved to, or well towards, another atom under the bound molecule. The binding includes that, and no barrier to it was searched for."]}}}, "inhibitor_on_the_clean_surfaces": {"W(110)": {"cell": "1.13 nm², 64 atoms before the gas, 3×3 k-points and 510 eV", "whole_molecule": {"held_by": "4 bonds between its S and the face's W", "shortest_distances_Å": {"its S to the face's W": 2.42}, "bader_charge_of_the_bound_molecule_e": -0.51, "binding_energy_eV": {"r²SCAN+rVV10": -3.15, "rev-vdW-DF2": -2.73, "optB88-vdW": -2.54, "spread": "0.61 eV (19%)"}, "vibrations": "calculated", "desorption": {"log10_prefactor_per_second_at_400_C": 19.2, "log10_rate_constant_per_second": {"r²SCAN+rVV10": [-10.1, -3.5, 0.6], "rev-vdW-DF2": [-6.0, -0.3], "optB88-vdW": [-4.2, 1.1, 4.4]}}}, "fastest_reaction_by_r²SCAN+rVV10_at_400_C": {"equation": "ethanedithiol → C₂H₅S₂* + H*", "doubts": ["Some of these results are doubtful; see the notes after them."], "sort": "a reaction in which its S–H bond parts", "bader_charge_of_the_gas's_atoms_at_its_end_e": -1.37, "vibrations": "calculated", "notes_on_the_results": {"doubts": ["No barrier was found on the path to its product, so its rate is an upper limit."]}}, "log10_rate_of_the_fastest_reaction_per_site_per_second": {"r²SCAN+rVV10": [5.4, 5.3, 5.3], "rev-vdW-DF2": [5.4, 5.3, 5.3], "optB88-vdW": [5.4, 5.3, 5.3], "spread": [0.0, 0.0, 0.0]}, "other_reactions": [{"equation": "ethanedithiol → S* + C₂H₄* + S* + H* + H*, in which further bonds part too", "doubts": ["Some of these results are doubtful; see the notes after them."], "r²SCAN+rVV10": {"top_eV": -2.81}, "notes_on_the_results": {"doubts": ["One of its bonds parts where no saddle was located, so its saddle is that of another stage.", "Its saddle is very loose, or another motion's.", "Bonds other than its own changed too, and the energies include that.", "Its reaction energy is that of a lower form of the product, to which no way was calculated."]}}, {"equation": "ethanedithiol → C₂H₅S₂* + H*, by S–H scission", "r²SCAN+rVV10": {"top_eV": -2.81}}]}, "Si₃N₄": {"cell": "1.16 nm², 105 atoms before the gas, 1×1 k-points and 510 eV", "whole_molecule": {"held_by": "1 hydrogen bond between its S and the face's H and 1 hydrogen bond between its H and the face's N", "shortest_distances_Å": {"its S to the face's H": 2.67, "its H to the face's N": 2.38}, "bader_charge_of_the_bound_molecule_e": -0.03, "binding_energy_eV": {"r²SCAN+rVV10": -0.8, "rev-vdW-DF2": -0.74, "optB88-vdW": -0.89, "HSE06-D3(BJ)": -0.92, "ωB97M-V": -0.82, "spread": "0.18 eV (23%)"}, "vibrations": "calculated", "desorption": {"log10_prefactor_per_second_at_400_C": 16.2, "log10_rate_constant_per_second": {"r²SCAN+rVV10": [9.8, 11.3, 12.2], "rev-vdW-DF2": [10.4, 11.8, 12.5], "optB88-vdW": [9.0, 10.6, 11.6], "HSE06-D3(BJ)": [8.7, 10.4, 11.4], "ωB97M-V": [9.7, 11.2, 12.1], "spread": [1.7, 1.1]}}}, "fastest_reaction_by_r²SCAN+rVV10_at_400_C": {"equation": "NH₂* + ethanedithiol → C₂H₅S₂* + NH₃", "doubts": ["Some of these results are doubtful; see the notes after them."], "sort": "condensation of its S–H with the face's N–H group", "lengths_at_its_top_Å": {"S–H, parting": 2.52, "H–N, forming": 1.02, "Si–S, forming": 2.72}, "barrier_eV": {"r²SCAN+rVV10": 0.92, "rev-vdW-DF2": 0.83, "optB88-vdW": 0.91, "HSE06-D3(BJ)": 0.91, "ωB97M-V": 1.02, "spread": "0.19 eV (21%)"}, "top_eV": {"r²SCAN+rVV10": 0.12, "rev-vdW-DF2": 0.09, "optB88-vdW": 0.02, "HSE06-D3(BJ)": -0.01, "ωB97M-V": 0.2, "spread": "0.21 eV (175%)"}, "reaction_energy_with_the_by_product_in_the_gas_eV": {"r²SCAN+rVV10": -0.2, "rev-vdW-DF2": -0.23, "optB88-vdW": -0.29, "HSE06-D3(BJ)": -0.37, "ωB97M-V": -0.2, "spread": "0.17 eV (85%)"}, "desorption_barrier_of_the_by_product_eV": {"r²SCAN+rVV10": 0.52, "rev-vdW-DF2": 0.49, "optB88-vdW": 0.54, "HSE06-D3(BJ)": 0.54, "ωB97M-V": 0.52, "spread": "0.05 eV (10%)"}, "vibrations": "calculated", "log10_prefactor_per_second_at_400_C": 10.9, "notes_on_the_results": {"doubts": ["One of its bonds parts where no saddle was located, so its saddle is that of another stage."]}}, "log10_rate_of_the_fastest_reaction_per_site_per_second": {"r²SCAN+rVV10": [-2.8, -2.2, -1.8], "rev-vdW-DF2": [-2.5, -2.0, -1.7], "HSE06-D3(BJ)": [-1.1], "ωB97M-V": [-3.5, -2.8, -2.3]}, "other_reactions": [{"equation": "ethanedithiol → C₂H₅S₂* + H*, by S–H scission, opening one of the face's Si–N bonds", "r²SCAN+rVV10": {"top_eV": -0.23}, "notes_on_the_results": {"doubts": ["At 400 °C its product mostly falls back.", "A path with a saddle 0.12 eV lower was passed over, for its poorer product or its other stages."]}}]}}, "inhibitor_layers": {"W(110)": {"form": "a layer of C₂H₅S₂ from ethanedithiol, held by S–W bonds (ethanedithiol → C₂H₅S₂* + ½ H₂)", "molecules_in_the_cell": 5, "molecules_per_nm2": 3.4, "height_Å": 4.3, "bonds_to_the_face": {"S–W": {"for_each_molecule": 4.6, "mean_Å": 2.51}}, "share_of_the_face_hidden_from_above": 0.9, "widest_opening_from_above_Å": 2.0, "widest_opening_with_one_missing_Å": 2.7, "energy_of_adding_the_first_eV": {"r²SCAN+rVV10": -3.91, "rev-vdW-DF2": -3.56, "optB88-vdW": -3.42, "spread": "0.49 eV (13%)"}, "loss_by_heat": {"equation": "C₂H₅S₂* → C₂H₅S* + S*", "doubts": ["Some of these results are doubtful; see the notes after them."], "top_eV": {"r²SCAN+rVV10": 0.22, "rev-vdW-DF2": 0.21, "optB88-vdW": 0.24, "spread": "0.03 eV (14%)"}, "vibrations": "calculated and estimated", "log10_rate_of_crossing_its_top_per_molecule_per_second": {"r²SCAN+rVV10": [11.3, 11.7, 11.9], "rev-vdW-DF2": [11.3, 11.7, 12.0], "optB88-vdW": [11.0, 11.5, 11.8], "spread": [0.3, 0.2, 0.2]}, "notes_on_the_results": {"doubts": ["By r²SCAN+rVV10 at 400 °C its product mostly falls back, so its rate of crossing is an upper limit on its decomposing by this path.", "In C₂H₅S₂* → C₂H₅S* + S* nothing was followed to the gas. Its products lie where the path ended, which may be far above their lowest places. So the molecule may decompose nearly as fast as it crosses that top.", "Its molecules also rest on the face by a fully bonded N, O or S. Scissions at that atom weren't searched, so the layer may go far sooner than this."]}}, "notes_on_the_results": {"doubts": ["With one more molecule, other bonds changed as DFT relaxed it, so a denser layer of further products may form."]}}, "Si₃N₄": {"form": "a layer of C₂H₅S₂ from ethanedithiol, held by S–Si bonds, in place of some of the face's NH₂ (ethanedithiol + NH₂* → C₂H₅S₂* + NH₃)", "molecules_in_the_cell": 4, "molecules_per_nm2": 3.4, "bonds_to_the_face": {"S–Si": {"for_each_molecule": 1.0, "mean_Å": 2.16}}, "share_of_the_face_hidden_from_above": 0.87, "widest_opening_from_above_Å": 2.4, "widest_opening_with_one_missing_Å": 3.9, "face's_protons_left_in_the_cell": {"N–H": 7}, "energy_of_adding_the_first_eV": {"r²SCAN+rVV10": -0.49, "rev-vdW-DF2": -0.5, "optB88-vdW": -0.57, "HSE06-D3(BJ)": -0.73, "ωB97M-V": -0.49, "spread": "0.24 eV (49%)"}, "loss_by_heat": {"equation": "C₂H₅S₂* → C₂H₄S + S* + H*", "doubts": ["Some of these results are doubtful; see the notes after them."], "top_eV": {"r²SCAN+rVV10": 2.08, "rev-vdW-DF2": 1.95, "optB88-vdW": 2.0, "HSE06-D3(BJ)": 2.16, "ωB97M-V": 2.4, "spread": "0.45 eV (22%)"}, "reaction_energy_with_the_by_product_in_the_gas_eV": {"r²SCAN+rVV10": 1.54, "rev-vdW-DF2": 1.44, "optB88-vdW": 1.58, "HSE06-D3(BJ)": 1.69, "ωB97M-V": 1.69, "spread": "0.25 eV (16%)"}, "vibrations": "calculated", "log10_rate_per_molecule_per_second": {"r²SCAN+rVV10": [-6.7, -2.4, 0.3], "rev-vdW-DF2": [-5.5, 1.1], "optB88-vdW": [-6.0, -1.8, 0.8], "HSE06-D3(BJ)": [-7.5, -3.1, -0.2], "ωB97M-V": [-9.8, -4.8, -1.7]}, "notes_on_the_results": {"doubts": ["The layer is crowded, in that its weakest molecule gains 0.3 eV less than a lone one in r²SCAN+rVV10. Any one molecule's loss can relieve that, so a fast loss may only thin the layer."]}}, "notes_on_the_results": {"doubts": ["By r²SCAN+rVV10 this form wouldn't be taken up in 100 s at 100 Pa and then stay for a second, between 100 and 300 °C, so the layer may not form."]}}}, "precursor_on_a_full_layer": {"Si₃N₄": {"note": "These take the layer as given, though r²SCAN+rVV10 doesn't show it to stay at 250 or 400 or 550 °C.", "cell": "1.16 nm², with 129 atoms in the slab and its layer, 1×1 k-points and a cutoff of 510 eV", "not_searched": ["The clean face's reaction MoCl₅ → MoCl₅*, with new covalent bonds wasn't searched here."], "whole_molecule": {"held_by": "bonding of its Mo to an inhibitor's S", "shortest_distances_Å": {"its Mo to an inhibitor's S": 2.67}, "bader_charge_of_the_bound_molecule_e": -0.2, "binding_energy_eV": {"r²SCAN+rVV10": -1.07, "rev-vdW-DF2": -1.0, "optB88-vdW": -1.18, "HSE06-D3(BJ)": -1.2, "spread": "0.20 eV (19%)"}, "vibrations": "estimated", "desorption": {"log10_prefactor_per_second_at_400_C": 17.7, "log10_rate_constant_per_second": {"r²SCAN+rVV10": [8.0, 10.1, 11.5], "rev-vdW-DF2": [8.6, 10.6, 11.9], "optB88-vdW": [6.9, 9.3, 10.8], "HSE06-D3(BJ)": [6.7, 9.2, 10.7], "spread": [1.2]}}}, "fastest_reaction_by_r²SCAN+rVV10_at_400_C": {"equation": "[C₂H₄S₂]H* + MoCl₅ → [C₂H₄S₂]MoCl₄* + HCl, where the inhibitor's group is in square brackets", "sort": "an attack at the inhibitor's own S–H", "lengths_at_its_top_Å": {"S–H, parting": 1.66, "H–Cl, forming": 1.51, "Mo–S, forming": 2.5}, "barrier_eV": {"r²SCAN+rVV10": 0.73, "rev-vdW-DF2": 0.73, "optB88-vdW": 0.76, "HSE06-D3(BJ)": 0.8, "spread": "0.07 eV (10%)"}, "reaction_energy_with_the_by_product_in_the_gas_eV": {"r²SCAN+rVV10": -0.56, "rev-vdW-DF2": -0.53, "optB88-vdW": -0.65, "HSE06-D3(BJ)": -0.71, "spread": "0.18 eV (32%)"}, "desorption_barrier_of_the_by_product_eV": {"rev-vdW-DF2": 0.4, "optB88-vdW": 0.47, "HSE06-D3(BJ)": 0.43}, "vibrations": "calculated and estimated", "log10_prefactor_per_second_at_400_C": 13.2, "notes_on_the_results": {"doubts": ["The search met a form of the layer that lies 0.21 eV below the one that it was given, and its energies count from that."]}}, "log10_rate_of_the_fastest_reaction_per_site_per_second": {"r²SCAN+rVV10": [2.3, 1.7], "rev-vdW-DF2": [1.7, 1.2, 0.9], "optB88-vdW": [3.1, 2.2, 1.7], "HSE06-D3(BJ)": [2.9, 2.1]}, "other_reactions": [{"equation": "N–H* + MoCl₅ → N–MoCl₄* + HCl", "r²SCAN+rVV10": {"reaction_energy_with_the_by_product_in_the_gas_eV": -0.1}, "notes_on_the_results": {"doubts": ["The search met a form of the layer that lies 0.21 eV below the one that it was given, and its energies count from that."]}}], "notes_on_the_results": {"doubts": ["The search met a form of the layer that lies 0.21 eV below the one that it was given, and its energies count from that."]}}}, "precursor_on_a_layer_with_one_molecule_missing": {"W(110)": {"note": "These take the layer as given, though r²SCAN+rVV10 doesn't show it to stay at 250 or 400 or 550 °C.", "cell": "1.48 nm², with 120 atoms in the slab and its layer, 2×2 k-points and a cutoff of 510 eV", "doubts": ["Some of these results are doubtful; see the notes after them."], "not_searched": ["No further reaction was searched, since in the learned potential the precursor reacts freely with the face itself."], "whole_molecule": {"held_by": "bonding of its Mo to the face's W and bonding of its Cl to the face's W", "shortest_distances_Å": {"its Cl to the face's W": 2.5, "its Mo to the face's W": 2.53}, "height_of_its_Mo_above_the_undisturbed_layer's_highest_heavy_atom_Å": -1.2, "bader_charge_of_the_bound_molecule_e": -1.97, "binding_energy_eV": {"r²SCAN+rVV10": -5.71, "rev-vdW-DF2": -5.22, "optB88-vdW": -5.19, "spread": "0.52 eV (9%)"}, "vibrations": "estimated", "desorption": {"log10_prefactor_per_second_at_400_C": 18.7, "log10_rate_constant_per_second": {"r²SCAN+rVV10": [-35.5, -23.4, -15.8], "rev-vdW-DF2": [-30.8, -19.8, -12.8], "optB88-vdW": [-30.5, -19.6, -12.6], "spread": [5.0, 3.8]}}}, "fastest_reaction_by_r²SCAN+rVV10_at_400_C": {"equation": "MoCl₅ → MoCl₄* + Cl*", "doubts": ["Some of these results are doubtful; see the notes after them."], "sort": "scission of its Mo–Cl bond", "lengths_at_its_top_Å": {"Mo–Cl, parting": 3.54}, "barrier_eV": {"r²SCAN+rVV10": 0.17, "rev-vdW-DF2": 0.13, "optB88-vdW": 0.07, "spread": "0.10 eV (59%)"}, "top_eV": {"r²SCAN+rVV10": -5.54, "rev-vdW-DF2": -5.09, "optB88-vdW": -5.11, "spread": "0.45 eV (8%)"}, "vibrations": "from the clean face and estimated", "log10_prefactor_per_second_at_400_C": 13.2, "notes_on_the_results": {"doubts": ["By r²SCAN+rVV10 at 400 °C its product mostly falls back, so its rate rests on the assumed further step, and would be higher if that is quicker, as when its parts move apart on the metal or one of them desorbs.", "Its saddle wasn't followed down to the reactants and the products.", "The search moved inhibitors by up to 1.9 Å across the face, and the energies include that. No barrier to those moves was calculated, so the layer may block more than this shows.", "Other bonds changed too, or an inhibitor was pushed up, and the energies include that."]}}, "log10_rate_of_the_fastest_reaction_per_site_per_second": {"r²SCAN+rVV10": [2.8, 2.4, 2.1], "rev-vdW-DF2": [3.6, 3.0, 2.7], "optB88-vdW": [3.8, 2.9]}, "other_reactions": [{"equation": "MoCl₅ → its products* (Mo–Cl parted)", "doubts": ["Some of these results are doubtful; see the notes after them."], "notes_on_the_results": {"doubts": ["No barrier was found.", "At 400 °C its product mostly falls back.", "That nothing hinders its way from the gas is the learned potential's finding alone."]}}], "notes_on_the_results": {"doubts": ["The search moved inhibitors by up to 2.1 Å across the face, and the energies include that. No barrier to those moves was calculated, so the layer may block more than this shows."]}}, "Si₃N₄": {"note": "These take the layer as given, though r²SCAN+rVV10 doesn't show it to stay at 250 or 400 or 550 °C.", "cell": "1.16 nm², with 123 atoms in the slab and its layer, 1×1 k-points and a cutoff of 510 eV", "not_searched": ["The clean face's reaction MoCl₅ → MoCl₅*, with new covalent bonds wasn't searched here."], "whole_molecule": {"held_by": "bonding of its Mo to an inhibitor's S", "shortest_distances_Å": {"its Mo to an inhibitor's S": 2.63}, "height_of_its_Mo_above_the_undisturbed_layer's_highest_heavy_atom_Å": 0.7, "bader_charge_of_the_bound_molecule_e": -0.32, "binding_energy_eV": {"r²SCAN+rVV10": -1.33, "rev-vdW-DF2": -1.2, "optB88-vdW": -1.42, "HSE06-D3(BJ)": -1.43, "spread": "0.23 eV (17%)"}, "vibrations": "estimated", "desorption": {"log10_prefactor_per_second_at_400_C": 17.6, "log10_rate_constant_per_second": {"r²SCAN+rVV10": [5.3, 8.0, 9.8], "rev-vdW-DF2": [6.5, 9.0, 10.6], "optB88-vdW": [4.4, 7.4, 9.2], "HSE06-D3(BJ)": [4.4, 7.3, 9.2], "spread": [2.1, 1.7]}}}, "fastest_reaction_by_r²SCAN+rVV10_at_400_C": {"equation": "[C₂H₄S₂]H* + MoCl₅ → [C₂H₄S₂]MoCl₄* + HCl, where the inhibitor's group is in square brackets", "sort": "an attack at the inhibitor's own S–H", "lengths_at_its_top_Å": {"S–H, parting": 1.7, "H–Cl, forming": 1.48, "Mo–S, forming": 2.45}, "barrier_eV": {"r²SCAN+rVV10": 0.74, "rev-vdW-DF2": 0.67, "optB88-vdW": 0.69}, "top_eV": {"r²SCAN+rVV10": -0.59, "rev-vdW-DF2": -0.53, "optB88-vdW": -0.73, "HSE06-D3(BJ)": -0.59, "spread": "0.20 eV (34%)"}, "reaction_energy_with_the_by_product_in_the_gas_eV": {"r²SCAN+rVV10": -0.79, "rev-vdW-DF2": -0.77, "optB88-vdW": -0.93, "HSE06-D3(BJ)": -0.96, "spread": "0.19 eV (24%)"}, "desorption_barrier_of_the_by_product_eV": {"r²SCAN+rVV10": 0.25, "rev-vdW-DF2": 0.22, "optB88-vdW": 0.29, "HSE06-D3(BJ)": 0.26, "spread": "0.07 eV (28%)"}, "vibrations": "calculated and estimated", "log10_prefactor_per_second_at_400_C": 13.2, "notes_on_the_results": {"doubts": ["The search met a form of the layer that lies 0.21 eV below the one that it was given, and its energies count from that."]}}, "log10_rate_of_the_fastest_reaction_per_site_per_second": {"r²SCAN+rVV10": [4.1, 3.5, 2.9], "rev-vdW-DF2": [3.9, 3.1, 2.5], "optB88-vdW": [4.1, 4.0, 3.6], "HSE06-D3(BJ)": [4.0, 3.5, 2.9], "spread": [0.2, 0.9, 1.1]}, "other_reactions": [{"equation": "N–H* + MoCl₅ → N–MoCl₄* + HCl", "doubts": ["Some of these results are doubtful; see the notes after them."], "r²SCAN+rVV10": {"top_eV": -0.03, "reaction_energy_with_the_by_product_in_the_gas_eV": 0.03}, "notes_on_the_results": {"doubts": ["Its saddle wasn't followed down to the reactants and the products.", "The search met a form of the layer that lies 0.21 eV below the one that it was given, and its energies count from that."]}}], "notes_on_the_results": {"doubts": ["The search met a form of the layer that lies 0.21 eV below the one that it was given, and its energies count from that."]}}}, "comparison": {"about": "These are calculated steps on ideal slabs, and no forecast of whether or where a film grows, even where the methods agree. A rule that we built on such steps called 22 of 50 published cases of selective deposition rightly (44%), where always saying “no selectivity” gets 25. What follows comes from the same states as the rates above. The precursor's uptake is how often an empty site gains it for at least a second. Where the bound molecule stays that long, every collision is assumed to count, less any that a calculated saddle before that state turns back. Otherwise it's the collisions times the chance of its likeliest reaction that leaves its central atom there. It has a range where a product can fall back or carry that atom off, or where the whole molecule, if it ignored its neighbours, would fill most sites but leaves within a second, as the further step that uses that state up takes a second or no time. Where r²SCAN+rVV10 has a by-product leave within that second, its calculated exit is the further step, and gives no range. By our own criterion the inhibitor stays where a lone molecule takes the layer's form within 100 s at 100 Pa, and then can't return to the gas within a second. A form that loses an H to a metal, or an acidic one to a bare metallic nitride's N or a metal's adsorbed O (whose hop to the metal is assumed), stays instead unless it's over 0.2 eV uphill in free energy, with that H adsorbed or gone as H₂ at 0.1 Pa, and always where we lack the H's energy. The layer is then taken to be complete, unless heat removes one of its molecules, or takes one over the top of a scission on a metal (other than a β hydrogen's), within a second, which may only thin it, and the precursor then has no rate. Nor has it where a form that wouldn't last crosses such a top, or loses one of two fragments other than H, sooner than it returns to the gas. Otherwise, where no form stays the surface is taken to be clean, though a few molecules may still break there, and where only another form does, whose layer wasn't calculated, the precursor has no rate. A layer is full by our own cut-off on what a further molecule gains, and a missing molecule's site is as it was before the inhibitor came. Further bonds, cross-links and reactions of a molecule's leftover ligands are left out, and only a few sorts of loss were searched. A form that has given off a by-product is assumed not to return, though on a hydroxylated oxide it might, by taking a neighbouring OH's proton.", "the_inhibitor's_fate": {"W(110)": {"note": "These leave out a possible way of decomposing, which wasn't searched.", "r²SCAN+rVV10": ["thins or decomposes", "thins or decomposes", "thins or decomposes"], "rev-vdW-DF2": ["thins or decomposes", "thins or decomposes", "thins or decomposes"], "optB88-vdW": ["thins or decomposes", "thins or decomposes", "thins or decomposes"]}, "Si₃N₄": {"r²SCAN+rVV10": ["reacts too slowly to stay", "reacts too slowly to stay", "thins or decomposes"], "rev-vdW-DF2": ["reacts too slowly to stay", "reacts too slowly to stay", "thins or decomposes"], "optB88-vdW": ["stays", "stays", "thins or decomposes"], "HSE06-D3(BJ)": ["stays", "stays", "stays"], "ωB97M-V": ["reacts too slowly to stay", "reacts too slowly to stay", "reacts too slowly to stay"]}}, "log10_of_the_precursor's_uptake_on_W(110)_over_that_on_Si₃N₄": {"without the inhibitor": {"r²SCAN+rVV10": [0.0, 0.1, 0.5], "rev-vdW-DF2": [0.0, 0.5, "0.4 to 1.4"], "optB88-vdW": [0.0, 0.0]}}, "at_400_C": {"the inhibitor": "By r²SCAN+rVV10, on W(110) the inhibitor thins or decomposes, and on Si₃N₄ it reacts too slowly to stay. On W(110) heat breaks up a better-held molecule of the layer in very roughly 10^-12 s (C₂H₅S₂* → C₂H₅S* + S*, -0.8 eV), though its fragments may rejoin. What that leaves can differ from the calculated gap. On Si₃N₄ the inhibitor would react in about 10^2.2 s, so a longer dose or a slightly lower barrier would leave some of it. By optB88-vdW and HSE06-D3(BJ), on Si₃N₄ it stays.", "without the inhibitor": "By r²SCAN+rVV10, on W(110) the precursor binds by 6.8 eV and stays, and is assumed to be taken up at every collision, which is an upper limit, as any barrier on its way in is left out. On Si₃N₄ the precursor is taken up by reacting (N–H* + MoCl₅ → N–MoCl₄* + HCl), at about 10^4 s⁻¹. On Si₃N₄ that uptake is an empty site's, but most sites hold the whole molecule, and so react at about 10^2 s⁻¹. Its calculated uptake is within tenfold on the two by all 3 methods. It's over 1 s⁻¹ on both by all 3 methods."}}, "run_times": {"about": "Measured hours of all the calculations that this pair draws on, most of which other records share. A card is a GPU.", "programs": ["dft", "dft", "PET-MAD-S 1.6.0", "simple-dftd3 1.7"], "r²SCAN+rVV10": {"core_hours": 953.82}, "rev-vdW-DF2": {"core_hours": 134.72}, "optB88-vdW": {"core_hours": 112.77}, "HSE06-D3(BJ)": {"core_hours": 49.84, "card_hours": 0.07}, "ωB97M-V": {"core_hours": 82.76, "card_hours": 0.01}, "searches, and other runs": {"core_hours": 553.96, "card_hours": 0.22}}}